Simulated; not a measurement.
{"formula": "ZnSiN2", "space_group": "Pna2_1", "property": "formation and cohesive energy", "units": {"formation energy": "eV per atom", "cohesive energy": "eV per atom"}, "notes": ["These energies are for 0 K, without zero-point motion, and without spin–orbit coupling unless their method names it.", "The starting structure is a calculated one from the Materials Project, with 16 atoms in the primitive cell.", "A method without structure_from relaxed the crystal itself. Its time sums all of its runs on this crystal, with any search of magnetic orders. A method with structure_from starts from that ground state, whose runs its time leaves out, and so does one with relaxed_again_from, which then relaxes the crystal by its own method. Runs on elements and free atoms, which many crystals share, are mostly left out too. Machines differ, so like runs' times can differ severalfold. K-points are counted before symmetry."], "calculated": {"the local density approximation": [{"method": "LDA", "program": "our DFT code", "notes": ["Its PAW files were made for PBE, and in tests two programs' LDA formation energies typically differed by 0.01 eV per atom, and by 0.02 in oxides."], "values": {"formation energy": -1.098}, "vCPU_hours": 0.086, "longest_run": "Our DFT code, LDA single point with band energies (16 atoms, 72 k-points, bands at 93 k-points): 19 s on 4 vCPUs (AMD EPYC)"}], "GGAs": [{"method": "AM05", "program": "VASP 6.6.1", "notes": ["H₂ and N₂ may have been run in smaller boxes in this functional, which moves their energies by about 4 and 3 meV per atom."], "values": {"formation energy": -0.825}}, {"method": "BLYP", "program": "our DFT code", "values": {"formation energy": -0.684}, "vCPU_hours": 0.077, "longest_run": "Our DFT code, BLYP single point with band energies (16 atoms, 54 k-points, bands at 94 k-points): 20 s on 4 vCPUs (AMD EPYC)"}, {"method": "PBE", "program": "VASP 6.6.1", "values": {"formation energy": -0.758}}, {"method": "PBE", "program": "our DFT code", "values": {"formation energy": -0.755}, "vCPU_hours": 0.073, "longest_run": "Our DFT code, PBE single point with band energies (16 atoms, 72 k-points, bands at 93 k-points): 20 s on 4 vCPUs (AMD EPYC)"}, {"method": "PBEsol", "program": "our DFT code", "values": {"formation energy": -0.901}, "vCPU_hours": 0.083, "longest_run": "Our DFT code, PBEsol relaxation (16 atoms, 72 k-points, 5 steps): 12 s on 4 vCPUs (AMD EPYC)"}, {"method": "PBEsol", "program": "VASP 6.6.1", "values": {"formation energy": -0.908}}, {"method": "revPBE", "program": "our DFT code", "values": {"formation energy": -0.622}, "vCPU_hours": 0.082, "longest_run": "Our DFT code, revPBE single point with band energies (16 atoms, 54 k-points, bands at 94 k-points): 19 s on 4 vCPUs (AMD EPYC)"}, {"method": "RPBE", "program": "our DFT code", "values": {"formation energy": -0.602}, "vCPU_hours": 0.073, "longest_run": "Our DFT code, RPBE single point with band energies (16 atoms, 54 k-points, bands at 94 k-points): 19 s on 4 vCPUs (AMD EPYC)"}], "GGAs with dispersion forces": [{"method": "BEEF-vdW", "program": "VASP 6.6.1", "values": {"formation energy": -0.73}}, {"method": "optB86b-vdW", "program": "VASP 6.6.1", "values": {"formation energy": -0.915}}, {"method": "optB88-vdW", "program": "VASP 6.6.1", "values": {"formation energy": -0.912}}, {"method": "PBE+D3", "program": "our DFT code", "values": {"formation energy": -0.859}, "vCPU_hours": 0.093, "longest_run": "Our DFT code, PBE+D3 single point with band energies (16 atoms, 72 k-points, bands at 93 k-points): 22 s on 4 vCPUs (AMD EPYC)"}, {"method": "rev-vdW-DF2", "program": "VASP 6.6.1", "values": {"formation energy": -0.897}}, {"method": "revPBE+D3", "program": "our DFT code", "values": {"formation energy": -0.831}, "vCPU_hours": 0.082, "longest_run": "Our DFT code, revPBE+D3 single point (16 atoms, 240 k-points): 16 s on 4 vCPUs (AMD EPYC)"}, {"method": "rVV10", "program": "VASP 6.6.1", "values": {"formation energy": -0.814}}, {"method": "vdW-DF-cx", "program": "VASP 6.6.1", "values": {"formation energy": -0.916}}, {"method": "vdW-DF2", "program": "VASP 6.6.1", "values": {"formation energy": -0.716}}, {"method": "vdW-DF3-opt2", "program": "VASP 6.6.1", "values": {"formation energy": -0.928}}], "meta-GGAs": [{"method": "LAK", "program": "VASP 6.6.1", "values": {"formation energy": -0.923}}, {"method": "MS2", "program": "VASP 6.6.1", "values": {"formation energy": -0.802}}, {"method": "OFR2", "program": "VASP 6.6.1", "notes": ["In our tests this functional took one or more elements, which it isn't run on, to energies that seem too low by over 0.1 eV per atom. A compound could do the same."], "values": {"formation energy": -0.88}}, {"method": "revTPSS", "program": "VASP 6.6.1", "notes": ["In our tests this functional took one or more elements, which it isn't run on, to energies that seem too low by over 0.1 eV per atom. A compound could do the same."], "values": {"formation energy": -0.8}}, {"method": "r²SCAN", "program": "our DFT code", "values": {"formation energy": -0.967, "cohesive energy": 4.9}, "vCPU_hours": 0.11, "longest_run": "Our DFT code, r²SCAN single point (16 atoms, 240 k-points): 28 s on 4 vCPUs (Intel Xeon Platinum 8488C)"}, {"method": "r²SCAN", "program": "VASP 6.6.1", "values": {"formation energy": -0.962, "cohesive energy": 4.88}}, {"method": "r²SCAN", "program": "ABINIT 10.8.3", "notes": ["With this program's PAW files, the formation energies of some oxides, nitrides and fluorides lay 0.04 to 0.07 eV per atom from another program's in tests."], "values": {"formation energy": -0.966}}, {"method": "r²SCAN+D3", "program": "our DFT code", "values": {"formation energy": -1.017}, "vCPU_hours": 0.11, "longest_run": "Our DFT code, r²SCAN+D3 single point (16 atoms, 240 k-points): 18 s on 4 vCPUs (AMD EPYC)"}, {"method": "r²SCAN+D4", "program": "our DFT code", "values": {"formation energy": -1.03}, "vCPU_hours": 0.098, "longest_run": "Our DFT code, r²SCAN+D4 single point (16 atoms, 240 k-points): 19 s on 4 vCPUs (Intel Xeon)"}, {"method": "r²SCAN+rVV10", "program": "our DFT code", "values": {"formation energy": -1.024, "cohesive energy": 5.05}, "vCPU_hours": 0.15, "longest_run": "Our DFT code, r²SCAN+rVV10 single point (16 atoms, 240 k-points): 26 s on 4 vCPUs (Intel Xeon Platinum 8488C)"}, {"method": "r²SCAN-L", "program": "VASP 6.6.1", "notes": ["In our tests this functional took one or more elements, which it isn't run on, to energies that seem too low by over 0.1 eV per atom. A compound could do the same."], "values": {"formation energy": -0.858}}, {"method": "SCAN", "program": "VASP 6.6.1", "values": {"formation energy": -0.959}}], "hybrid functionals": [{"method": "B3LYP", "program": "our DFT code", "values": {"formation energy": -0.823}, "vCPU_hours": 0.36, "longest_run": "Our DFT code, r²SCAN single point (16 atoms, 240 k-points): 28 s on 4 vCPUs (Intel Xeon Platinum 8488C)"}, {"method": "HSE06", "program": "our DFT code", "values": {"formation energy": -0.878}, "vCPU_hours": 0.37, "longest_run": "Our DFT code, HSE06 single point with band energies (16 atoms, 36 k-points, bands at 4 k-points): 37 s on 16 vCPUs (Intel Xeon)"}, {"method": "HSE06", "program": "VASP 6.6.1", "values": {"formation energy": -0.88}}, {"method": "HSE06+D3", "program": "our DFT code", "values": {"formation energy": -0.976}, "vCPU_hours": 0.3, "longest_run": "Our DFT code, r²SCAN+rVV10 single point (16 atoms, 240 k-points): 26 s on 4 vCPUs (Intel Xeon Platinum 8488C)"}, {"method": "HSEsol", "program": "our DFT code", "values": {"formation energy": -0.988}, "vCPU_hours": 1.3, "longest_run": "Our DFT code, HSEsol relaxation (16 atoms, 3×3×3 k-mesh, 4 steps): 3.7 min on 16 vCPUs (Intel Xeon)"}, {"method": "PBE0", "program": "our DFT code", "values": {"formation energy": -0.883}, "vCPU_hours": 0.35, "longest_run": "Our DFT code, r²SCAN single point (16 atoms, 240 k-points): 28 s on 4 vCPUs (Intel Xeon Platinum 8488C)"}, {"method": "r²SCAN0", "program": "our DFT code", "values": {"formation energy": -1.033}, "vCPU_hours": 0.32, "longest_run": "Our DFT code, r²SCAN single point (16 atoms, 240 k-points): 28 s on 4 vCPUs (Intel Xeon Platinum 8488C)"}, {"method": "r²SCANh", "program": "our DFT code", "values": {"formation energy": -0.994}, "vCPU_hours": 0.44, "longest_run": "Our DFT code, r²SCANh single point with band energies (16 atoms, 36 k-points, bands at 4 k-points): 39 s on 16 vCPUs (Intel Xeon)"}]}}